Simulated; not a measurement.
{"material": "amorphous SiO₂/largely crystalline HfO₂ with an oxide layer of Bi", "family": "dipole layers between amorphous silica and largely crystalline hafnia", "design": {"dopant": "Bi", "codopant": null, "share": 50}, "added_cations_1e14_per_cm2": {"Bi": 7.26}, "method": "Learned potentials made this structure. NEP89 quenched the two films, and PET-MAD relaxed them, and then, with every mass set to 25 u, melted the middle of the stack at 5000 K, held it at 3200 K for 4.5 ps, cooled it to 1400 K in 9 ps and then to 100 K, and relaxed it. r²SCAN at 500 eV (PAW, Γ point, dipole correction) then relaxed it for up to 12 steps, towards 0.12 eV/Å. Atoms tagged 0 stayed where the potentials put them, and those tagged 2 moved as one body. The undoped stacks' and crystalline oxides' values were calculated beforehand in the DFT code, with the same PAW files. A threshold shift is the vacuum step of a blank, which is the same stack with a layer of HfO₂, less this stack's.", "check_against_measurements": "This method missed its check: for six elements, differences between mean shifts were 0.32 V off, where 0.25 was allowed and predicting no change gives 0.44. That supports a large change's direction, and not its size. The other quantities are unchecked. No measured shift was compared for Bi.", "limits": "There is no silicon channel, gate metal or fixed charge, and the layer was put at the interface by hand. The potentials have no explicit long-range electrostatics. PET-MAD's energies favour large dipoles more than r²SCAN's do, so it probably exaggerates differences between layers. The slab's free faces can set its gap. The melt's height is fixed by an assumed volume for each oxide, which the added thickness mostly repeats.", "note": "This is one small glass. Its step scatters from glass to glass by 0.6 to 1.2 V, depending on the layer, so only the mean of many is a prediction. A state's shares are as the DFT code divides it among the atoms, and another division would give other shares.", "zero_of_the_shifts": "The blank only adds HfO₂ to HfO₂, which should shift nothing, yet its vacuum step lies 0.26 ± 0.05 V from that of the stack with no layer, for an unknown cause. So the zero of these shifts is unsure by about that much, and those from the blank were mostly more negative than the measured ones.", "threshold_shift_of_all_cells_V": {"mean": -0.673, "standard_error": 0.064, "cells": 128, "mean_from_the_stack_with_no_layer": -0.408}, "r2SCAN": {"vacuum_step_hafnia_less_silica_eV": -0.963, "slab_gap_eV": 3.25, "highest_filled_state_shares": {"Si": 0.0, "O": 0.8, "Hf": 0.04, "Bi": 0.16}, "lowest_empty_state_shares": {"Si": 0.02, "O": 0.44, "Hf": 0.03, "Bi": 0.51}, "threshold_shift_V": -0.87, "largest_force_left_eV_per_angstrom": 0.1, "dopants": {"Bi": {"effective_coordination_number": 3.82, "oxygen_bond_angstrom": 2.195, "share_of_its_oxygens_on_Si": 0.36, "share_of_its_oxygens_on_Hf": 0.56}}, "Si_O_Si_bridges": 43, "oxygens_on_one_Si": 10, "O_O_bonds": 0}, "structure_from_the_learned_potentials": {"cell_angstrom": [10.5, 10.5, 30.0], "elements": "Si O O O O Si O Si O O O O O O O O Si O O O O Si Si O Si Si Si Si O O O O O O O O O Si O O O Si Si O O O Si O Si Si Si Si O O Si O O O O O O O Si Si O O Si Si O Si O O Hf O O O Hf O O Hf O Hf Hf Hf O O O Hf Hf Hf O O O O O O O O O O O Hf O Hf Hf O O O Hf Hf O Hf O Hf O O O O O Hf Hf O O O O O Hf O O O O Hf Hf O Hf O O O O O O O Hf Hf Bi Bi O Bi Bi O Bi O O Bi O O O O O Bi O Bi O O", "tags": "11111001100110100000000001110111011111111100100110011011011010110000000121211111112121121212121212212222112111111121222221222111221221112222122211111111111111111111", "positions_angstrom": [[1.336, 9.527, 11.63], [5.642, 3.59, 11.35], [9.407, 1.208, 15.18], [3.722, 6.626, 11.383], [3.976, 0.083, 10.452], [8.188, 0.898, 6.99], [1.486, 5.811, 5.341], [4.081, 10.441, 12.067], [9.711, 4.921, 13.787], [5.612, 6.841, 7.338], [10.018, 4.666, 8.6], [8.25, 3.376, 10.238], [1.062, 5.609, 15.814], [2.063, 1.444, 7.961], [8.632, 9.291, 10.685], [3.98, 1.221, 6.012], [5.26, 0.381, 6.583], [0.76, 6.857, 7.656], [5.217, 0.581, 8.184], [10.128, 4.132, 6.094], [8.543, 2.496, 7.317], [6.962, 6.324, 8.136], [1.515, 7.2, 6.25], [6.756, 0.891, 6.178], [4.861, 9.972, 9.292], [2.155, 6.475, 11.246], [9.67, 2.563, 10.526], [8.035, 1.314, 14.274], [9.312, 0.175, 6.016], [10.457, 9.752, 12.457], [7.617, 5.05, 12.109], [1.533, 5.474, 12.435], [3.102, 7.544, 6.464], [8.076, 0.065, 13.178], [2.96, 3.363, 11.805], [5.067, 9.31, 12.568], [6.234, 9.39, 9.902], [8.165, 4.498, 13.543], [1.301, 10.355, 10.24], [10.419, 1.864, 9.254], [6.664, 5.438, 9.56], [4.469, 3.039, 12.395], [1.259, 4.335, 6.054], [4.125, 8.691, 8.599], [1.628, 5.772, 9.887], [7.865, 5.227, 7.271], [2.407, 1.551, 6.331], [6.663, 1.058, 15.035], [7.542, 6.702, 15.645], [0.943, 5.465, 8.477], [9.067, 4.085, 7.349], [7.722, 9.178, 9.328], [4.552, 1.405, 12.564], [0.387, 9.993, 7.88], [9.03, 10.313, 11.901], [8.024, 2.878, 13.676], [1.448, 0.438, 5.635], [9.18, 1.305, 11.37], [4.509, 3.472, 13.97], [7.754, 7.709, 8.569], [0.279, 3.37, 11.418], [8.077, 10.421, 8.335], [7.008, 4.345, 10.753], [1.501, 3.805, 12.419], [0.643, 8.482, 5.698], [5.111, 9.277, 6.259], [0.287, 9.986, 6.257], [4.492, 8.036, 7.142], [2.027, 2.975, 5.597], [0.948, 0.635, 8.881], [1.867, 4.512, 7.558], [7.337, 5.295, 14.719], [8.407, 9.716, 23.12], [3.145, 7.966, 18.772], [4.526, 9.71, 24.607], [6.069, 6.066, 20.52], [10.0, 0.922, 20.586], [5.946, 2.726, 20.749], [6.029, 1.09, 18.841], [1.987, 9.65, 19.171], [5.812, 9.081, 18.164], [9.935, 7.909, 20.519], [0.572, 0.955, 24.217], [6.008, 0.495, 16.834], [7.292, 0.968, 22.837], [8.711, 4.359, 19.047], [8.324, 7.918, 19.163], [5.824, 0.962, 24.231], [7.531, 5.997, 19.184], [3.164, 6.2, 23.126], [3.376, 9.781, 20.911], [1.717, 9.702, 24.645], [8.75, 6.126, 20.929], [4.526, 6.204, 24.608], [3.39, 6.125, 20.952], [1.719, 6.2, 24.645], [0.94, 4.584, 18.865], [6.972, 6.216, 24.659], [1.722, 2.701, 24.644], [0.712, 6.17, 20.871], [4.576, 4.46, 22.643], [0.574, 7.953, 24.222], [4.572, 0.958, 22.645], [0.574, 4.453, 24.221], [2.282, 2.898, 18.892], [6.109, 4.324, 18.763], [4.529, 2.712, 24.6], [0.716, 7.841, 18.957], [7.403, 2.67, 19.294], [2.057, 6.241, 19.39], [0.701, 9.765, 20.68], [4.667, 1.012, 20.47], [0.596, 0.1, 18.003], [10.124, 4.395, 20.5], [9.819, 0.967, 22.634], [3.394, 2.782, 20.853], [9.824, 7.961, 22.638], [4.577, 7.952, 22.648], [9.777, 9.716, 24.592], [5.823, 4.462, 24.233], [8.41, 6.216, 23.126], [4.691, 2.193, 16.708], [7.294, 7.964, 22.841], [6.972, 2.714, 24.653], [6.969, 9.714, 24.65], [8.606, 0.988, 19.187], [4.784, 4.459, 20.48], [6.047, 9.976, 20.785], [2.046, 0.953, 22.829], [9.778, 6.211, 24.599], [8.762, 2.736, 21.024], [8.408, 2.717, 23.122], [3.162, 9.704, 23.128], [8.717, 9.662, 20.996], [7.398, 9.781, 19.263], [3.581, 7.491, 14.4], [9.821, 4.464, 22.637], [2.05, 7.951, 22.836], [7.294, 4.469, 22.842], [2.046, 4.452, 22.831], [3.107, 0.966, 18.985], [9.78, 2.712, 24.594], [5.825, 7.96, 24.235], [3.162, 2.704, 23.123], [3.341, 1.875, 15.141], [0.287, 3.659, 15.787], [7.292, 6.148, 17.146], [0.297, 6.731, 14.293], [4.452, 8.009, 16.321], [7.905, 10.086, 17.165], [4.84, 8.107, 20.37], [2.022, 2.797, 16.77], [7.342, 2.605, 17.179], [9.813, 9.964, 16.394], [0.722, 2.489, 20.182], [6.336, 7.703, 15.234], [1.427, 7.926, 11.415], [2.536, 10.134, 12.535], [3.46, 4.572, 18.885], [5.921, 3.978, 16.605], [4.381, 10.089, 16.022], [5.047, 7.258, 12.97], [1.4, 3.206, 13.938], [9.006, 7.327, 15.385]]}, "structure_after_r2SCAN": {"cell_angstrom": [10.5, 10.5, 30.0], "elements": "Si O O O O Si O Si O O O O O O O O Si O O O O Si Si O Si Si Si Si O O O O O O O O O Si O O O Si Si O O O Si O Si Si Si Si O O Si O O O O O O O Si Si O O Si Si O Si O O Hf O O O Hf O O Hf O Hf Hf Hf O O O Hf Hf Hf O O O O O O O O O O O Hf O Hf Hf O O O Hf Hf O Hf O Hf O O O O O Hf Hf O O O O O Hf O O O O Hf Hf O Hf O O O O O O O Hf Hf Bi Bi O Bi Bi O Bi O O Bi O O O O O Bi O Bi O O", "tags": "11111001100110100000000001110111011111111100100110011011011010110000000121211111112121121212121212212222112111111121222221222111221221112222122211111111111111111111", "positions_angstrom": [[1.34, 9.558, 11.636], [5.636, 3.626, 11.282], [9.335, 1.382, 15.024], [3.755, 6.683, 11.19], [3.95, 0.099, 10.42], [8.188, 0.898, 6.99], [1.486, 5.811, 5.341], [4.08, 10.486, 12.034], [9.721, 5.057, 13.652], [5.612, 6.841, 7.338], [10.018, 4.666, 8.6], [8.218, 3.335, 10.171], [1.058, 5.695, 15.733], [2.063, 1.444, 7.961], [8.65, 9.317, 10.666], [3.98, 1.221, 6.012], [5.26, 0.381, 6.583], [0.76, 6.857, 7.656], [5.217, 0.581, 8.184], [10.128, 4.132, 6.094], [8.543, 2.496, 7.317], [6.962, 6.324, 8.136], [1.515, 7.2, 6.25], [6.756, 0.891, 6.178], [4.861, 9.972, 9.292], [2.186, 6.529, 11.19], [9.68, 2.6, 10.464], [7.981, 1.466, 14.097], [9.312, 0.175, 6.016], [10.458, 9.754, 12.47], [7.658, 5.146, 11.934], [1.594, 5.537, 12.392], [3.102, 7.544, 6.464], [8.056, 0.141, 13.09], [2.92, 3.389, 11.679], [5.09, 9.374, 12.507], [6.237, 9.392, 9.897], [8.189, 4.626, 13.376], [1.286, 10.383, 10.248], [10.416, 1.875, 9.199], [6.63, 5.427, 9.501], [4.43, 3.096, 12.288], [1.259, 4.335, 6.054], [4.125, 8.691, 8.599], [1.603, 5.793, 9.878], [7.865, 5.227, 7.271], [2.407, 1.551, 6.331], [6.549, 1.254, 14.752], [7.48, 6.844, 15.403], [0.943, 5.465, 8.477], [9.067, 4.085, 7.349], [7.725, 9.18, 9.324], [4.527, 1.469, 12.487], [0.387, 9.993, 7.88], [9.059, 10.348, 11.869], [8.026, 3.01, 13.472], [1.448, 0.438, 5.635], [9.308, 1.334, 11.362], [4.414, 3.575, 13.839], [7.754, 7.709, 8.569], [0.255, 3.493, 11.306], [8.077, 10.421, 8.335], [7.003, 4.345, 10.674], [1.484, 3.878, 12.318], [0.643, 8.482, 5.698], [5.111, 9.277, 6.259], [0.287, 9.986, 6.257], [4.492, 8.036, 7.142], [2.027, 2.975, 5.597], [0.948, 0.635, 8.881], [1.867, 4.512, 7.558], [7.3, 5.429, 14.494], [8.273, 9.796, 22.761], [3.01, 8.043, 18.376], [4.392, 9.789, 24.247], [5.94, 6.144, 20.248], [9.876, 0.996, 20.235], [5.816, 2.804, 20.399], [5.935, 1.17, 18.502], [1.871, 9.718, 18.843], [5.68, 9.216, 17.758], [9.808, 7.995, 20.16], [0.438, 1.034, 23.858], [5.873, 0.589, 16.502], [7.158, 1.047, 22.478], [8.584, 4.465, 18.698], [8.191, 8.004, 18.825], [5.69, 1.042, 23.872], [7.386, 6.083, 18.893], [3.03, 6.28, 22.767], [3.247, 9.832, 20.564], [1.583, 9.782, 24.286], [8.623, 6.213, 20.589], [4.392, 6.284, 24.249], [3.242, 6.214, 20.573], [1.585, 6.279, 24.286], [0.799, 4.619, 18.506], [6.838, 6.296, 24.3], [1.587, 2.781, 24.285], [0.579, 6.255, 20.471], [4.442, 4.539, 22.284], [0.44, 8.033, 23.863], [4.438, 1.037, 22.286], [0.439, 4.532, 23.862], [2.166, 2.949, 18.623], [5.975, 4.432, 18.45], [4.395, 2.791, 24.241], [0.572, 7.935, 18.578], [7.282, 2.762, 18.94], [1.91, 6.306, 18.983], [0.573, 9.83, 20.343], [4.567, 1.087, 20.124], [0.493, 0.226, 17.715], [9.99, 4.471, 20.148], [9.685, 1.046, 22.274], [3.27, 2.858, 20.51], [9.69, 8.041, 22.279], [4.442, 8.032, 22.289], [9.642, 9.796, 24.232], [5.689, 4.542, 23.874], [8.276, 6.295, 22.767], [4.561, 2.286, 16.464], [7.16, 8.044, 22.481], [6.838, 2.793, 24.294], [6.835, 9.793, 24.291], [8.496, 1.077, 18.825], [4.65, 4.544, 20.134], [5.912, 10.025, 20.414], [1.912, 1.032, 22.47], [9.644, 6.29, 24.24], [8.628, 2.817, 20.658], [8.274, 2.796, 22.763], [3.028, 9.783, 22.768], [8.583, 9.755, 20.635], [7.288, 9.87, 18.905], [3.558, 7.47, 14.144], [9.687, 4.544, 22.278], [1.916, 8.031, 22.477], [7.16, 4.549, 22.483], [1.912, 4.532, 22.472], [3.014, 1.024, 18.663], [9.646, 2.792, 24.234], [5.691, 8.039, 23.876], [3.028, 2.784, 22.764], [3.179, 1.925, 14.929], [0.178, 3.777, 15.677], [7.097, 6.306, 16.879], [0.343, 6.834, 14.203], [4.414, 8.106, 16.07], [7.788, 10.182, 16.819], [4.696, 8.161, 20.048], [1.884, 2.811, 16.54], [7.235, 2.762, 16.849], [9.724, 10.075, 16.11], [0.599, 2.569, 19.896], [6.306, 7.86, 14.936], [1.448, 7.966, 11.4], [2.54, 10.182, 12.529], [3.33, 4.631, 18.533], [5.762, 4.086, 16.274], [4.248, 10.184, 15.666], [5.086, 7.301, 12.779], [1.323, 3.28, 13.825], [8.968, 7.426, 15.203]]}, "run_times": ["melt and quench of 2 cells with the learned potential PET-MAD, 64 runs (164 atoms): 2,056 to 6,137 s each on 4 vCPUs (AMD EPYC, Intel Xeon).", "r²SCAN relaxation, 128 runs (164 atoms): 102 to 1,683 s each on 16 vCPUs (AMD EPYC, Intel Xeon).", "HSE06 single point, 4 runs (164 atoms): 392 to 1,036 s each on 16 vCPUs (AMD EPYC, Intel Xeon)."]}